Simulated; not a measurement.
{"formula": "NpRu2", "space_group": "Fd-3m", "property": "electric field gradients and quadrupole couplings", "method": {"name": "r²SCAN", "program": "dft", "known_error": "In our tests on 74 crystals, none a known magnet or with a U, 83 quadrupole couplings lay typically 10% from the measured ones, but small ones can be far off, and in four salts with nearly degenerate d orbitals Fe's Mössbauer splittings were mostly 1.6 to 3 times too large."}, "notes": ["The gradients are for atoms at rest. Vzz is the tensor's principal value of largest size. A coupling is the size of eQVzz/h, for the isotope's tabulated quadrupole moment Q (Stone, IAEA, INDC(NDS)-0833, 2021).", "Spin–orbit coupling is left out, which can move the gradients at and beside Np. In our tests it moved some heavy elements' by next to nothing, and Bi's in Bi₂Se₃ by over half.", "The gradients are those of the magnetic state, whose order, uneven filling of the orbitals or slight distortion can give a site a gradient or an asymmetry that the structure's symmetry forbids. Where it makes a site's atoms differ, the largest is given. An NQR line leaves out the hyperfine field of that order, which would split it.", "The remaining notes are on the crystal's structure and ground state.", "A partly filled 5f shell has several states in r²SCAN, and a calculation can end in one that is up to 0.1 eV per atom above the lowest, with another gap and another ranking of the magnetic orders. In our tests, r²SCAN's volumes for metals with moments on uranium, plutonium or americium ran from 6% too small to 15% too large.", "The ground state's moments on neptunium are the spins alone, without the orbital moments that spin–orbit coupling brings. The real moments on neptunium, and their order, may be quite different, and in many such metals they vanish.", "DFT can miss strong correlation in the 5f bands of neptunium, so the real states at the Fermi level may be quite different.", "The magnetic orders were compared without spin–orbit coupling, which is strong on Ru, and can change which is lowest.", "r²SCAN can give a metal moments that are too large, or that the real one lacks, and can choose the wrong order."], "values": {"sites": {"Np": {"Vzz_1e21_V_per_m2": 0.0}, "Ru": {"Vzz_1e21_V_per_m2": -6.8, "asymmetry": 0.0, "Vzz_axis": "along ⟨111⟩", "isotope": "101Ru", "quadrupole_coupling_size_MHz": 75.6, "highest_NQR_line_MHz": 22.7}}}, "structure": {"origin_choice": 2, "cell": {"a": 7.508}, "sites": [["Np", "8a", 0.125, 0.125, 0.125], ["Ru", "16d", 0.5, 0.5, 0.5]], "relaxed_in": "r²SCAN", "starting_structure": "a measured one from the Crystallography Open Database"}, "ground_state": {"method": "r²SCAN", "program": "dft", "energy_above_hull_meV_per_atom": 0, "magnetic_order": "ferrimagnetic"}, "notes_on_the_results": {"notes": ["Among the atoms of Ru, Vzz lies along 4 different directions.", "By Löwdin's projections, Ru's d orbitals hold 7.21 electrons, and dxy + dx²−y² − (dxz + dyz)/2 − dz² is +0.15, with z along the axis of Vzz. These counts move charge from anions to cations, so they compare only between sites with like neighbours, and to about 0.03 electron. A positive imbalance makes Vzz more positive, but uneven p orbitals, which aren't counted, often outweigh it."]}, "run_times": {"this_property": ["r²SCAN single point with electric field gradients (6 atoms, 16×16×16 k-mesh, spin-polarised): 30 s on 16 vCPUs (AMD EPYC).", "r²SCAN single point with electric field gradients (6 atoms, 12×12×12 k-mesh, spin-polarised): 27 s on 4 vCPUs (AMD EPYC).", "r²SCAN single point (6 atoms, 1,024 k-points, spin-polarised): 40 s on 4 vCPUs (AMD EPYC).", "Together these used 12 vCPU-minutes."]}}